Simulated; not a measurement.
{"formula": "NiFe2O4", "space_group": "Imma", "property": "the elastic constants, and the bulk, shear and Young's moduli", "method": {"name": "small strains, starting from the crystal as relaxed in PBE+U (U = 6.2 eV on Ni and 3.5 eV on Fe)", "program": "our DFT code", "run_in": "PBE+U", "as_run": ["Our DFT code strained the relaxed crystal, in PBE+U."], "by_quantity": ["elastic constant C₁₁, elastic constant C₁₂, elastic constant C₁₃, elastic constant C₃₃, elastic constant C₄₄, elastic constant C₆₆: PBE+U; in the model cell's axes, which needn't be the real crystal's"], "in_general": "The cell is strained slightly along each independent direction, its atoms are relaxed, and the elastic constants are read from the stresses, in the ground state's own method and magnetic order. The moduli are Hill's means for a dense polycrystal at 0 K. They say how a perfect crystal gives at first, and nothing of when it yields or breaks. Our DFT code, VASP or ABINIT gives the forces and stresses, and our own scripts fit the constants to them. Outside our DFT code they also relax the atoms, and they correct VASP's stress for its cutoff.", "caveats": ["The real crystal is a cubic inverse spinel, with Ni and Fe mixed on the octahedral sites. This is an ordered model of it, in Imma, whose a and b axes lie at 45° to the cube's."]}, "notes": ["Our DFT code strained the relaxed crystal, in PBE+U."], "structure": {"cell": {"a": 5.997, "b": 5.975, "c": 8.438}, "sites": [["Ni", "4a", 0, 0, 0], ["Fe", "4c", 0.25, 0.25, 0.25], ["Fe", "4e", 0, 0.25, 0.6206], ["O", "8h", 0, 0.014, 0.249], ["O", "8i", 0.2424, 0.25, 0.0103]], "relaxed_in": "PBE+U (U = 6.2 eV on Ni and 3.5 eV on Fe)", "starting_structure": "a calculated one from the Materials Project"}, "values": {"bulk_modulus_in_GPa": 173, "shear_modulus_in_GPa": 68, "Young's_modulus_in_GPa": 181}, "notes_on_the_results": {"notes": ["Elastic constants in GPa (atoms relaxed under strains of about 1%, x along a and y in the plane of a and b): C₁₁ = 278, C₁₂ = 110, C₁₃ = 131, C₂₂ = 267, C₂₃ = 141, C₃₃ = 242, C₄₄ = 77.8, C₅₅ = 81.3, C₆₆ = 54.8.", "A polycrystal, by Hill's mean: bulk modulus 173 GPa, shear modulus 68.5 GPa, Young's modulus 181 GPa, Poisson's ratio 0.32."]}, "run_times": {"this_calculation": ["Our DFT code, PBE+U relaxation in a fixed cell for the elastic constants, 7 runs (14 atoms, 5×5×5 k-mesh, spin-polarised): from 19 s (1 step) to 81 s (5 steps) on 16 vCPUs (Intel Xeon), summing to 5.6 min."]}}